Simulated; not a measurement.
{"formula": "Al2AsP", "space_group": "P-4m2", "property": "point defect", "of": {"defect": "As vacancy"}, "method": {"name": "r²SCAN supercell at one k-point, searched from several starting structures in PBEsol, corrected for its size, and set against HSE06's band edges", "program": "VASP 6.6.1, with our DFT code for the band edges and the permittivity, and pydefect 0.10.1 for the correction", "known_error": "Seven anion vacancies' levels were 0.6 eV from measured ones on average; formation energies were 0.5 eV off for Schottky and Frenkel pairs, nearly all in halides, and a like calculation of neutral oxygen vacancies was 0.8 eV off."}, "notes": ["Charges from +3 to −3 were calculated, in a supercell of 48 atoms whose images lie 10.4 Å apart. There, at one mean-value k-point, away from Γ, VASP relaxed 19 defect structures with PBEsol, and then, with r²SCAN, the best at each charge that the defect held. A relaxation stops, often at its first step in the second functional, once it is predicted to gain under 4 meV more in the first or 8 meV in the second, and that gain is counted. One that runs out of steps may have up to 50 meV left. The size correction (after Kumagai and Oba) uses a static permittivity of 9.8 to 9.9 by axis.", "The remaining notes are on the crystal's structure and ground state.", "The gap in r²SCAN is typically 20 to 30% too narrow, by our tests."], "caution": "Some of these results are doubtful; see the notes after them.", "values": {"host_band_gap_eV": 1.92, "stable_charges": [3, 1, 0, -1], "further_charges_may_be_stable": true, "transition_levels": [{"charges": "+3/+1", "above_valence_band_eV": 0.25, "below_conduction_band_eV": 1.67}, {"charges": "+1/0", "above_valence_band_eV": 1.31, "below_conduction_band_eV": 0.61}, {"charges": "0/-1", "above_valence_band_eV": 1.42, "below_conduction_band_eV": 0.5}], "formation_energy_with_fermi_level_at_valence_band_top_eV": {"+3": 1.16, "+2": 1.43, "+1": 1.67, "0": 2.98, "-1": 4.4, "-2": 7.15}, "formation_energy_with_fermi_level_in_mid_gap_eV": 2.63, "growth_for_these_energies": {"favours_the_defect": "most", "chemical_potentials_from_elements_at_0_K_eV": {"As": -1.25}, "in_equilibrium_with": ["the phases into which the crystal would decompose, in its place", "elemental Al", "solid AlAs from the Materials Project"]}, "opposite_growth": {"chemical_potentials_from_elements_at_0_K_eV": {"As": 0.0}, "in_equilibrium_with": ["the phases into which the crystal would decompose, in its place", "elemental As"], "adds_to_formation_energy_eV": 1.25}, "unpaired_electrons": {"+3": 0, "+1": 0, "0": 1, "-1": 0}, "capture_of_a_carrier": {"charge_before": 0, "captures": "hole", "zero_phonon_line_eV": 1.31, "relaxation_energy_eV": 0.53, "mean_phonon_energy_meV": 27, "huang_rhys_factor": 19.4, "classical_barrier_to_nonradiative_capture_eV": 0.29, "emission_peak_if_radiative_eV": 0.79, "emission_width_at_300_K_eV": 0.41}}, "structure": {"cell": {"a": 3.943, "c": 5.578}, "sites": [["Al", "2g", 0, 0.5, 0.2581], ["As", "1a", 0, 0, 0], ["P", "1c", 0.5, 0.5, 0.5]], "relaxed_in": "r²SCAN", "starting_structure": "a calculated one, made by putting other elements into a structure from the Materials Project or the Crystallography Open Database and relaxing it with the learned potential PET-OMat"}, "ground_state": {"method": "r²SCAN", "program": "our DFT code", "energy_above_hull_meV_per_atom": 7, "magnetic_order": "none"}, "notes_on_the_results": {"notes": ["Aligned by the mean electrostatic potential, HSE06's valence-band top lies 0.28 eV below r²SCAN's, and its conduction-band bottom 0.05 eV above r²SCAN's, whose gap is 1.59 eV with the supercell's settings. Unless it is said below, a deep level stays put while those edges move, so its depth changes by that edge's shift.", "The level (+3/+1) takes more than one electron at once, but there the charge +2 lies 0.01 eV higher, so near that a negative U isn't shown.", "At a charge of +3, its 4 nearest Al (at first 2.44 Å away) move about 0.5 Å outwards. At a charge of +1, its 4 nearest Al (at first 2.44 Å away) move about 0.05 Å inwards. At a charge of 0, with one unpaired electron and 50% of the atoms' spin on four Al, its 4 nearest Al (at first 2.44 Å away) move about 0.2 Å inwards. At a charge of −1, its 4 nearest Al (at first 2.44 Å away) move about 0.3 Å inwards.", "These energies put the crystal 7 meV per atom above its competing phases of other formulas, which is within the functional's error, so it is taken as level with them, which narrows the chemical potentials' range or fixes them.", "At a charge of 0 the defect can capture a hole from the valence-band top, which frees 1.31 eV. The atoms then move, by 4.4 amu^½ Å in mass-weighted distance, and give 0.53 eV to phonons, so the emission peaks at 0.79 eV. Of that relaxation, 0.06 eV is the correction for the cell's size, mostly for the ions' polarisation beyond it. The motion and its forces are only those within the cell. By the forces that set off that motion, the phonons' mean energy is 27 meV, and so the Huang–Rhys factor is 19. That makes the band 0.28 eV wide at half its height in the cold, and 0.41 eV at 300 K. The two states' parabolas cross 0.29 eV up, which is the classical barrier to capture without light. Any error in HSE06's gap passes into these energies. Stiff modes rule the phonons' mean energy, so the Huang–Rhys factor is a lower bound. In our tests in GaN, this method's emission peaks were 0.15 to 0.9 eV too low.", "That near the valence-band top, and at so high a charge, (+3/+1) may not lie in the gap at all, given the error of the correction for the cell's size.", "With the Fermi level at the valence-band top, the formation energy is 10.22 eV at a charge of −3. By these runs that charge is never stable, and in a larger cell the defect may not keep it.", "At a charge of −2, where it isn't stable, the last carriers may be the band's own, which only so small a cell holds near the defect. The level (+3/+1) lies inside r²SCAN's own valence band, and would leave the gap if it moved with that edge to HSE06's. The charge 0 is stable by only 0.05 eV, which is within this method's error, so it may not be stable at all.", "Another form of this crystal is 3 meV per atom lower, so this one may be unstable to a distortion that this supercell can't hold."]}, "run_times": {"this_property": ["Our DFT code, r²SCAN single point (4 atoms, 96 k-points): 5 s on 4 vCPUs (AMD EPYC).", "Our DFT code, HSE06 single point (4 atoms, 108 k-points): 10 s on 16 vCPUs (AMD EPYC).", "Our DFT code, r²SCAN single point with band energies (4 atoms, 216 k-points, bands at 4 k-points): 6 s on 4 vCPUs (AMD EPYC).", "Our DFT code, r²SCAN DFPT Γ-point phonons, permittivity and Born charges with their ground state (4 atoms, 245 k-points, 700-point k-mesh for the density and further k-points of its own for the field's response): 57 s on 4 vCPUs (AMD EPYC).", "pydefect, finite-size charge corrections, 25 runs: 2 to 3 s each on 4 vCPUs (AMD EPYC), summing to 57 s.", "Its runs, timed or not, include those on the perfect crystal, and any on an element, but not those behind its hull of competing phases."]}}